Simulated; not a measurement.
{"property": "capture of carriers at a defect's level", "host": "silicon", "formula": "Si", "space_group": "Fd-3m", "defect": "Al on a site of Si next to an interstitial O", "symbol": "Al_Si–O_i", "level": "(+1/0)", "series": ["Capture at the levels of Al_Si–O_i in silicon", "Capture at the (+1/0) level of Al_Si in silicon, alone and with a neighbouring defect", "Capture at the (+1/0) level of O_i in silicon, alone and with a neighbouring defect"], "method": "Every value is calculated by DFT, and not measured, in our plane-wave PAW DFT code. Each is under its method's name: the screened hybrid HSE06; DD-r²SCAN, which is r²SCAN with a share of 1/ε∞ = 0.089 of unscreened exact exchange; the middle-range hybrid HISS; or plain r²SCAN, whose gap is too narrow. The cell has 216 sites, on r²SCAN's lattice, with a shifted 2×2×2 k-mesh and smooth cutoffs centred on 510 eV (HSE06 and HISS) and 540 eV (DD-r²SCAN and r²SCAN). Each charge's start came from a search of many sites, shapes and spins in r²SCAN and HSE06, on an earlier build. HSE06 relaxed those starts. To find two states that a downhill path joins, one charge's structure is then given the other charge and relaxed. Each method relaxed both states at those spins, and followed each along the line through the minima, with closed shells kept unpolarised. Lower electronic states were searched for at both minima's structures, and not at the other points. The points take a looser SCF tolerance than the default, which moved a test's energy by under 0.2 meV. Where the carrier leaves its orbital on the defect, the difference of the two curves is extended as a straight line. Levels have Kumagai and Oba's correction (Phys. Rev. B 89, 195205), and count from that method's own band edges. Cross-sections follow Alkauskas, Yan and Van de Walle (Phys. Rev. B 90, 075202), on each method's anharmonic curves. All take HSE06's electron–phonon coupling with the bands within 26 meV of the edge, uncorrected for the cell's charge, and a point charge's Sommerfeld factor at HSE06's harmonic mean mass. That analysis is by our own code. There is no spin–orbit coupling, dispersion term, vibrational entropy or narrowing of the gap by vibrations.", "lab_check": {"result": "This kind missed most of the marks that were set before it was compared with measurements. Only its levels passed. The figures are HSE06's, mostly for Si, Ge and GaN, and no gate oxide or silicon nitride was checked.", "levels": "Passed in HSE06 and DD-r²SCAN, and missed in the other two. 55 of 57 were found, and missed by 0.13 eV on average (10% of the gap), and by up to 0.67. DD-r²SCAN's missed by 0.13, HISS's by 0.18 and r²SCAN's by 0.28. Differences within a host missed by 0.14 eV, which is 90% of their mean size, though those over 0.2 eV had the right sign in 93% of pairs. The only three in oxides (Ga₂O₃ and ZnO) were all about 0.4 eV too shallow (34 to 71% of their depth). HSE06's gaps of GaN and AlN are 8% too narrow, and the other hybrids' 5 to 16% too wide. Oxides' gaps may be further off.", "relaxation_energies": "Missed. 20 were too large by 0.17 eV on average (53% of the measured mean), as an offset and not a factor, and the other hybrids' were larger still. In GaN about 0.07 eV of that comes from how the measured ones are defined. Changes within a host were good to 28%, and those over 0.1 eV had the right sign in 96% of pairs. Ten phonon energies were 37% too low, largely as they leave out the ions beyond the cell.", "light": "Missed. All 16 energies were too low, by 0.45 eV on average (17%; DD-r²SCAN's missed by 12% and HISS's by 11%) and by up to 1.3 in ZnO, though changes over 0.2 eV within a host all had the right sign. Ten widths in GaN were within 11% on average, but their order was unreliable.", "cross_sections": "Missed badly. 30 of 44 got a value. The 16 that release under three times their relaxation energy were off by a median factor of 10, and by up to 10⁵. The other 14 were off by a median factor of about 6,000, and by up to 10¹⁰ or more, nearly all too low, as were all 7 at attractive centres.", "barriers": "Missed. The cross-sections' own had a value for only 11, which missed by 0.02 eV on average, or as much as their size. Of the 16 classical barriers on the curves, 8 were under 0.1 eV, and the rest were 0.12 to 2.3 eV. So a high barrier or a small cross-section here doesn't show that the real capture is slow."}, "known_error": "A random sample, of 69 levels of 25 defects, was repeated in HSE06 in a cell about twice as large, at one k-point. In gaps over 2 eV the levels moved by 0.3% of the gap on average, the relaxation energies by 1.5% of their mean and the barriers by 5% of theirs. In narrower gaps those were 1.3%, 7% and 27%, the last mostly in a few cases. Cross-sections typically moved under twofold, but at worst by over 10⁵ (in Ge). By the later, fuller set of those repeats, about one in nine distances between the minima, and one in seven Huang–Rhys factors, moved by 10% or more. Searching 26 crossings in all coordinates changed their barriers by about 20% of their mean, and lowered 5 by over 0.1 eV. In a small cell, VASP's HSE06 repeated 172 sums of the two relaxation energies to 0.3% of their mean in the wider gaps, and to 0.5% in the narrower. In one more it ended in another electronic state, and was 55% higher. A barrier that rests on an extended curve is rough. Searching 61 defects again, with three times the random moves, found a lower state at 7 of their 183 stable charges (4%).", "definitions": "Q is the mass-weighted distance along the straight line from the higher charge's minimum (x = 0) to the lower's (x = 1). A charge's relaxation energy is its energy at the other's structure above its own minimum. Its phonon energy is from the cell's curvature along Q about that minimum, and its Huang–Rhys factor counts the phonons in its relaxation. A barrier on the curves is the least classical energy at which the two states meet, with the carrier at its band's edge. Tunnelling or a crossing off the line can make a real activation energy far lower, and a repulsive centre's field adds to it. Marcus's is (released − λ)²/4λ, for the mean relaxation energy λ, where the two are within twofold. A capture is inverted if it releases more than the final charge's relaxation energy. Light's energies are vertical ones, between the level and that band's edge. They're given where they lie in the gap and both charges keep the carrier on the defect, and don't show that it glows. A width is at half height, for a Gaussian. It takes one vibration along the line for all those in the cell, and so is narrower than they would give wherever soft and stiff ones both take part. A cross-section is for direct capture by many phonons alone, into one final structure, and is the coefficient over √(3kT/m), with the density-of-states mass. It leaves out capture through excited or hydrogen-like states, other vibrations, Auger capture and light, so a real one can be far larger. The carrier is taken to be in its band, though many oxides trap holes by themselves. A host's atom between the sites, with an empty site beside it, has sometimes just swung aside by about 1 Å, with its bonds whole. A small v is a vacancy.", "notes_with_values_in_HSE06_unless_they_name_another_method": ["Some of these results are doubtful; see the notes after them."], "band_gap_eV": {"HSE06": 1.14, "DD-r²SCAN": 1.15, "HISS": 1.42, "r²SCAN": 0.77}, "level_above_valence_band_eV": {"HSE06": 0.3, "DD-r²SCAN": 0.14, "HISS": 0.43, "r²SCAN": -0.08}, "distance_between_the_minima_u½Å": {"HSE06": 6.39, "DD-r²SCAN": 6.43, "HISS": 6.15, "r²SCAN": 6.86}, "longest_move_of_an_atom_Å": {"HSE06": 0.63, "DD-r²SCAN": 0.64, "HISS": 0.63, "r²SCAN": 0.69}, "states": [{"charge": 1, "net_spin_μB": 0, "structure_in_HSE06": "One O lies between the sites, with 1 Al at 1.79 Å and 2 Si at 1.81 Å. One Al lies 0.67 Å from a 4-fold site of Si, with 1 O at 1.79 Å and 4 Si at 2.35 to 2.89 Å. Those two atoms are 1.79 Å apart.", "relaxation_is_a_rough_one_from_an_extended_curve_in": "HSE06, DD-r²SCAN, HISS and r²SCAN", "relaxation_energy_eV": {"HSE06": 0.62, "DD-r²SCAN": 0.59, "HISS": 0.8, "r²SCAN": 0.29}, "phonon_energy_meV": {"HSE06": 37, "DD-r²SCAN": 37, "HISS": 39, "r²SCAN": 36}, "Huang_Rhys_factor": {"HSE06": 17.0, "DD-r²SCAN": 16.0, "HISS": 21.0, "r²SCAN": 8.2}}, {"charge": 0, "net_spin_μB": 1, "structure_in_HSE06": "One O lies between the sites, with 1 Si at 1.61 Å and 1 Al at 1.69 Å. One Al lies 0.44 Å from a 4-fold site of Si, with 1 O at 1.69 Å and 3 Si at 2.39 to 2.58 Å. Those two atoms are 1.69 Å apart.", "relaxation_is_a_rough_one_from_an_extended_curve_in": "HSE06, DD-r²SCAN, HISS and r²SCAN", "relaxation_energy_eV": {"HSE06": 0.92, "DD-r²SCAN": 1.0, "HISS": 1.1, "r²SCAN": 0.95}, "phonon_energy_meV": {"HSE06": 23, "DD-r²SCAN": 23, "HISS": 24, "r²SCAN": 23}, "Huang_Rhys_factor": {"HSE06": 41.0, "DD-r²SCAN": 44.0, "HISS": 46.0, "r²SCAN": 42.0}}], "electron_capture": {"reaction": "Al_Si–O_i(+1) + e⁻ → Al_Si–O_i(0)", "centre": "attractive", "energy_released_eV": {"HSE06": 0.84, "DD-r²SCAN": 1.0, "HISS": 1.0, "r²SCAN": 0.86}, "barrier_rests_on_an_extended_curve_in": "HSE06, DD-r²SCAN, HISS and r²SCAN", "barrier_on_the_curves_eV": {"HSE06": 0.01, "DD-r²SCAN": 0.0, "HISS": 0.01, "r²SCAN": 0.01}, "Marcus's_barrier_eV": {"HSE06": 0.0, "DD-r²SCAN": 0.01, "HISS": 0.0}, "no_cross_section": "No usable electron–phonon coupling was obtained."}, "hole_capture": {"reaction": "Al_Si–O_i(0) + h⁺ → Al_Si–O_i(+1)", "centre": "neutral", "energy_released_eV": {"HSE06": 0.3, "DD-r²SCAN": 0.14, "HISS": 0.43, "r²SCAN": -0.08}, "barrier_on_the_curves_eV": {"HSE06": 0.27, "DD-r²SCAN": 0.34, "HISS": 0.24, "r²SCAN": 0.49}, "Marcus's_barrier_eV": {"HSE06": 0.07, "DD-r²SCAN": 0.13, "HISS": 0.07}, "no_cross_section": "No usable electron–phonon coupling was obtained."}, "agreement_between_methods": {"the_level_lies": {"in the gap's lower half": "HSE06, DD-r²SCAN and HISS", "outside the gap": "r²SCAN"}, "the_lower_barrier_on_the_curves_is": {"the electron's": "HSE06, DD-r²SCAN, HISS and r²SCAN"}, "the_electron's_capture_is": {"not inverted": "HSE06, HISS and r²SCAN", "inverted": "DD-r²SCAN"}, "the_hole's_capture_is": {"not inverted": "HSE06, DD-r²SCAN, HISS and r²SCAN"}, "range_of_λ_among_the_hybrids_as_percent_of_its_mean": 21}, "atoms_in_HSE06": {"orbital_that_takes_the_carrier": "By Löwdin's projections at x = 0.5 and one k-point, which can make like atoms differ, it has 33% on Si1 (mostly p), 10% on Al1 (mostly p), 7% on Si7 (mostly p), 6% on O1 (mostly p) and 6% on Si6 (mostly p), and 12% on the half of the atoms that is furthest from the defect.", "bonds_and_near_distances_that_change_most_Å_from_+1_to_0": ["Si1–O1 1.810 → 2.848", "Si1–Al1 2.891 → 2.576", "Si2–O1 1.810 → 1.610", "Si6–Si1 2.479 → 2.321", "Si5–Si2 2.479 → 2.358", "O1–Al1 1.795 → 1.693"], "columns": "atom | place at x = 0, in Å from the defect's middle | move to x = 1, in Å | moments at x = 0 and 1, in μB", "nearest_atoms": ["Al1 | 0.00 0.00 0.90 | 0.23 -0.23 -0.36 | 0.00 0.13", "O1 | 0.00 0.00 -0.90 | -0.44 0.45 0.03 | 0.00 0.04", "Si1 | 1.23 -1.23 -1.41 | 0.33 -0.33 0.18 | 0.00 0.30", "Si2 | -1.23 1.23 -1.42 | -0.29 0.29 0.00 | 0.00 0.01", "Si3 | 1.54 1.54 1.78 | -0.03 -0.12 -0.07 | 0.00 0.03", "Si4 | -1.54 -1.54 1.78 | 0.12 0.03 -0.07 | 0.00 0.03", "Si5 | -2.54 2.54 0.22 | -0.18 0.18 -0.02 | 0.00 0.00", "Si6 | 2.54 -2.54 0.22 | 0.25 -0.25 0.07 | 0.00 0.06", "Si7 | 3.98 -3.98 -1.13 | 0.14 -0.14 -0.01 | 0.00 0.05"]}, "curves_in_HSE06": {"columns": "x | Q in u½Å | the cell's energy in eV above its own minimum, of Al_Si–O_i(+1) | of Al_Si–O_i(0). Brackets mark a point that the curve leaves out, as one charge's electrons are changing their state there or before it, and a dash one that wasn't obtained.", "points": ["-0.43 | -2.78 | 2.673 | –", "-0.35 | -2.24 | 1.455 | –", "-0.25 | -1.62 | 0.620 | –", "-0.20 | -1.29 | 0.352 | (1.083)", "0.00 | 0.00 | 0.000 | (0.818)", "0.17 | 1.07 | 0.116 | 0.724", "0.33 | 2.13 | 0.327 | 0.574", "0.50 | 3.19 | 0.504 | 0.388", "0.67 | 4.26 | 0.586 | 0.204", "0.83 | 5.32 | 0.587 | 0.060", "1.00 | 6.39 | (0.577) | 0.000", "1.27 | 8.08 | (0.748) | 0.210", "1.44 | 9.19 | (1.130) | 0.624", "1.64 | 10.45 | (1.891) | 1.397", "1.85 | 11.82 | (3.096) | 2.608"]}, "host_crystal": {"primitive_cell_Å": ["0.0000 2.7221 -2.7221", "-2.7221 -2.7221 0.0000", "0.0000 2.7221 2.7221"], "supercell_matrix": [[-3, -6, -3], [-3, 0, 3], [-3, 0, -3]], "nearest_image_Å": 16.3, "means_over_directions_in_HSE06": {"optical_permittivity": 11.22, "static_permittivity": 11.2}, "masses_of_one_band_and_valley_in_HSE06": {"electron": {"density_of_states": 0.32, "harmonic_mean": 0.26}, "hole": {"density_of_states": 0.57, "harmonic_mean": 0.22}}}, "notes_on_the_results": {"notes_with_values_in_HSE06_unless_they_name_another_method": ["Al_Si–O_i(0) is never the lowest charge (a negative U), by at least 0.05 eV: +1 and -1 are equal at 0.25 eV from the valence band's edge.", "In HSE06, DD-r²SCAN and HISS an atom moves by over 0.6 Å, so one straight vibration describes the change only roughly.", "In r²SCAN the level lies outside the gap, so one of the two charges would give up its carrier to a band.", "In r²SCAN a curve has a hump between the minima, so the straight line is a poor path, and its barriers, phonon energies and cross-sections may be far off."]}, "run_times": ["HSE06 relaxation and search for lower electronic states in our DFT code, 3 runs (217 atoms): 42 to 94 s each on one H100.", "HSE06 in our DFT code: both charges' relaxations, the points of both curves, and the searches for lower electronic states (217 atoms): 655 s on one H100.", "HSE06 relaxation of the perfect supercell, and band edges in the primitive cell, in our DFT code (216 atoms): 22 s on one H200.", "HSE06 electron–phonon couplings with the band edges in our DFT code (217 atoms): 427 s on one H100.", "DD-r²SCAN in our DFT code: both charges' relaxations, the points of both curves, and the searches for lower electronic states (217 atoms): 1,029 s on one H100.", "DD-r²SCAN relaxation of the perfect supercell, and band edges in the primitive cell, in our DFT code (216 atoms): 25 s on one H200.", "HISS in our DFT code: both charges' relaxations, the points of both curves, and the searches for lower electronic states (217 atoms): 756 s on one H100.", "HISS relaxation of the perfect supercell, and band edges in the primitive cell, in our DFT code (216 atoms): 36 s on one H200.", "r²SCAN in our DFT code: both charges' relaxations, the points of both curves, and the searches for lower electronic states (217 atoms): 5,127 s on 32 vCPUs (AMD EPYC 9755).", "r²SCAN relaxation of the perfect supercell, and band edges in the primitive cell, in our DFT code (216 atoms): 52 s on 32 vCPUs (AMD EPYC)."]}